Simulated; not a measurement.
{"formula": "BaSiB2Se6", "space_group": "P1", "property": "piezoelectric response", "method": {"name": "r²SCAN, from the Berry phases and stresses of strained cells, the Born charges and the vibrations at Γ, at 0 K", "program": "dft", "known_error": "In our tests of r²SCAN on three crystals like wurtzite, d₃₃ was 2 to 20% from the measured one, and a soft crystal's coefficients, or those whose electrons' and atoms' parts largely cancel, can be much further off."}, "notes": ["The coefficients are the independent ones of one domain, in Voigt's notation, with x along a and y in the plane of a and b. e is for a held strain, and d for a free crystal. Both change sign in the inverted crystal.", "The remaining notes are on the crystal's structure and ground state.", "The gap in r²SCAN is typically 20 to 30% too narrow, by our tests."], "values": {"largest_longitudinal_e_C_per_m2": 0.6, "largest_longitudinal_d_pC_per_N": 12.4, "largest_shear_d_pC_per_N": 24.6, "size_of_hydrostatic_d_pC_per_N": 5.3, "largest_longitudinal_g_mV_m_per_N": 123, "largest_thickness_coupling_k2_percent": 3.9, "largest_shear_thickness_coupling_k2_percent": 6.3, "largest_clamped_film_e31f_C_per_m2": 0.56, "largest_harvesting_figure_GPa": 3.2, "e_C_per_m2": {"e11": 0.15, "e12": -0.1, "e13": 0.08, "e14": 0.08, "e15": 0.01, "e16": 0.24, "e21": 0.07, "e22": 0.02, "e23": 0.01, "e24": 0.14, "e25": 0.07, "e26": -0.22, "e31": -0.01, "e32": 0.07, "e33": 0.51, "e34": 0.02, "e35": 0.19, "e36": 0.14}, "d_pC_per_N": {"d11": 2.4, "d12": -2.1, "d13": 0.3, "d14": -0.3, "d15": -0.6, "d16": 16.3, "d21": 0.1, "d22": 0.4, "d23": 0.0, "d24": 11.6, "d25": 1.3, "d26": -18.0, "d31": -1.7, "d32": -0.3, "d33": 7.2, "d34": -4.8, "d35": 8.0, "d36": 8.3}}, "structure": {"cell": {"a": 6.141, "b": 6.246, "c": 6.328, "alpha": 102.12, "beta": 98.9, "gamma": 100.71}, "sites": [["Ba", "1a", 0, 0, 0], ["Si", "1a", 0.4552, 0.2033, 0.5976], ["B", "1a", 0.1884, 0.609, 0.4348], ["B", "1a", 0.6118, 0.468, 0.195], ["Se", "1a", 0.1268, 0.3177, 0.5481], ["Se", "1a", 0.3087, 0.5653, 0.1497], ["Se", "1a", 0.3971, 0.8675, 0.696], ["Se", "1a", 0.5681, 0.1563, 0.2666], ["Se", "1a", 0.7277, 0.4254, 0.895], ["Se", "1a", 0.8834, 0.7137, 0.3986]], "relaxed_in": "r²SCAN", "starting_structure": "a guess, made by putting other elements into another crystal's structure, and relaxing or resizing it with learned potentials"}, "ground_state": {"method": "r²SCAN", "program": "dft", "energy_above_hull_meV_per_atom": 10, "magnetic_order": "none"}, "notes_on_the_results": {"notes": ["Elastic constants, with the atoms free and no field: C₁₁ = 95.2, C₁₂ = 16.2, C₁₃ = 22.8, C₂₂ = 90.8, C₂₃ = 13.9, C₃₃ = 82.2, C₄₄ = 20.7, C₅₅ = 31.0 and C₆₆ = 15.9 GPa, among others.", "The longitudinal e is largest in size along (x, y, z) = (0.34, 0.20, 0.92), at +0.60 C/m². Of that, −0.20 comes from the electrons with the atoms held, and +0.80 from the atoms' shifts, to which the vibration at 67 cm⁻¹ (76% Ba and 22% Se, by kinetic energy) gives +0.45.", "A plate's most nearly longitudinal thickness vibration has a coupling k² of up to 3.9%, with the plate's normal along (x, y, z) = (0.33, 0.10, 0.94). Along it, the static permittivity with the cell held is 12.2, and the stiffness against stretching is 80 GPa. A shear thickness vibration's k² is up to 6.3%, with the normal along (x, y, z) = (−0.09, 0.97, −0.20). Its motion is along (x, y, z) = (0.80, −0.02, −0.60), with an e of 0.30 C/m² in size and a stiffness at zero field of 13.8 GPa. The static permittivity along that normal is 11.0.", "In a film that its substrate holds in the plane, the transverse coefficient e₃₁,f, which is the charge on its faces for a stretch in the plane, is up to 0.56 C/m² in size, with the film's normal along (x, y, z) = (0.64, −0.73, 0.23). With that normal, e₃₁,f is +0.56 C/m² for a stretch along (x, y, z) = (0.77, 0.62, −0.16), against +0.16 for one across that. Of the +0.56, −0.18 comes from the electrons with the atoms held, and +0.74 from the atoms' shifts, to which the vibration at 60 cm⁻¹ (69% Ba and 28% Se, by kinetic energy) gives +0.54. The harvesting figure e₃₁,f²/ε is up to 3.2 GPa, with the normal along (x, y, z) = (0.65, −0.73, 0.20), where the film's relative permittivity is 10.9.", "In size, the largest longitudinal d is 12.4 pC/N, along (x, y, z) = (−0.66, 0.75, 0.00). The largest voltage coefficient g of a plate with electrodes on its faces, which is d over the free crystal's permittivity, both along its normal, is 123 mV m/N, along (x, y, z) = (−0.67, 0.74, 0.04). The largest shear coefficient of any cut is 24.6 pC/N in size, with the field along (x, y, z) = (0.21, −0.93, 0.29), and the shear in a plane that contains the field. The hydrostatic coefficient, which is the polarisation that an equal pressure on all sides gives, is 5.3 pC/N in size."]}, "run_times": {"this_property": ["r²SCAN DFPT Γ-point phonons, permittivity and Born charges with their ground state (10 atoms, 96 k-points, further k-points of its own for the field's response): 90 s on 16 vCPUs (Intel Xeon).", "r²SCAN single point with Berry-phase polarisation, 13 runs (10 atoms, 4×4×4 k-mesh): 25 to 69 s each on 4 vCPUs (Intel Xeon), summing to 7.8 min.", "Together these used 55 vCPU-minutes."]}}